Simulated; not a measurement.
{"formula": "Ag2SnSiS4", "space_group": "Pmn2_1", "property": "electronic permittivity and Born charges", "method": {"name": "HSE06 perturbation theory, with the ions held, on the structure from r²SCAN", "program": "dft", "known_error": "In our tests of HSE06 on 19 crystals without moments, the electronic permittivity was typically 2% from the measured one, and at worst 35% too low."}, "notes": ["The indices and the reflectance, at normal incidence, hold well below the gap and above the vibrations, and the polarisability is by Clausius and Mossotti's relation. A single permittivity is a mean over directions, and the single index and the reflectance follow from the mean electronic permittivity. The principal indices are listed lowest first, and the birefringence is their spread.", "Tensors have x along a and y in the plane of a and b, and a Born tensor is that of the atom at its site's listed position, with a row for each direction of the field. An element's sites are numbered in the structure's order.", "The structure's stability wasn't tested in HSE06.", "The values leave out spin–orbit coupling.", "The remaining notes are on the crystal's structure and ground state.", "r²SCAN puts Cu's and Ag's filled d levels too high, so such a compound's gap is typically 0.6 to 1.1 eV too narrow, and can close."], "caution": "Some of these results are doubtful; see the notes after them.", "structure": {"cell": {"a": 9.064, "b": 6.502, "c": 6.184}, "sites": [["Ag", "4b", 0.2521, 0.2034, 0], ["Sn", "2a", 0, 0.2665, 0.4628], ["Si", "2a", 0, 0.6645, 1.0016], ["S", "2a", 0, 0.3521, 0.8879], ["S", "2a", 0, 0.6562, 0.3525], ["S", "4b", 0.1954, 0.8149, 0.9045]], "relaxed_in": "r²SCAN", "starting_structure": "a calculated one from the Alexandria database"}, "values": {"electronic_permittivity": 6.69, "refractive_index": 2.59, "principal_refractive_indices": [2.413, 2.531, 2.801], "birefringence": 0.388, "reflectance_below_the_gap": 0.196, "electronic_polarisability_Å3_per_formula_unit": 28.5, "electronic_permittivity_tensor": [[7.85, 0, 0], [0, 5.82, 0], [0, 0, 6.41]], "born_charges_e": [{"site": "Ag", "mean": 1.08, "tensor": [[1.06, 0.11, 0.12], [0.1, 1.12, -0.04], [0.14, -0.02, 1.05]]}, {"site": "Sn", "mean": 3.46, "tensor": [[4.84, 0, 0], [0, 2.41, 0.02], [0, -0.26, 3.14]]}, {"site": "Si", "mean": 3.15, "tensor": [[3.85, 0, 0], [0, 2.63, -0.4], [0, 0.34, 2.97]]}, {"site": "S1", "mean": -2.01, "tensor": [[-1.23, 0, 0], [0, -2.05, -0.69], [0, -1.07, -2.76]]}, {"site": "S2", "mean": -1.97, "tensor": [[-1.1, 0, 0], [0, -2.23, 0.53], [0, 0.46, -2.58]]}, {"site": "S3", "mean": -2.4, "tensor": [[-4.24, -0.7, 0.4], [-0.6, -1.5, 0.21], [0.35, 0.04, -1.44]]}]}, "ground_state": {"method": "r²SCAN", "program": "dft", "energy_above_hull_meV_per_atom": 11, "magnetic_order": "none"}, "notes_on_the_results": {"notes": ["Those differ slightly, which adds to the error of any difference between the runs, and can by itself fail a check.", "The field's first k-mesh was too coarse, so HSE06's response is from a finer one."]}, "run_times": {"this_property": ["HSE06 single point (16 atoms, 18 k-points): 26 s on 16 vCPUs (AMD EPYC).", "HSE06 DFPT permittivity and Born charges with their ground state (16 atoms, 18 k-points): 15 min on 32 vCPUs (Intel Xeon).", "r²SCAN DFPT permittivity and Born charges with their ground state (16 atoms, 18 k-points): 99 s on 16 vCPUs (Intel Xeon).", "r²SCAN DFPT permittivity and Born charges with their ground state (16 atoms, 54 k-points, 180-point k-mesh for the density and further k-points of its own for the field's response): 63 s on 16 vCPUs (AMD EPYC).", "HSE06 DFPT permittivity and Born charges with their ground state (16 atoms, 64 k-points, further k-points of its own for the field's response): 5.5 min on 32 vCPUs (AMD EPYC).", "Together these used 12 vCPU-hours."]}}